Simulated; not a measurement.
{"formula": "CeNiAs2", "space_group": "I4/mmm", "property": "band gap", "method": {"name": "HSE06, without phonons or spin–orbit coupling", "program": "dft", "known_error": "In our tests HSE06 closed several narrow gaps, of up to 0.3 eV, and an optical one of 0.75 eV. A zero can also be false where the real crystal has a lower symmetry."}, "notes": ["The run keeps the crystal's symmetry, so it could miss a gap that needs orbitals or charges to order.", "The remaining notes are on the crystal's structure and ground state.", "r²SCAN leaves the 4f electron of trivalent Ce at the Fermi level, which can make an insulator a metal. A partly filled 4f shell has several states in r²SCAN, and a calculation can end in one that is up to 0.1 eV per atom above the lowest.", "r²SCAN can give a metal moments that are too large, or that the real one lacks, and can choose the wrong order."], "caution": "The crystal's structure or ground state is in some doubt; see the notes after the results.", "structure": {"cell": {"a": 4.036, "c": 18.977}, "sites": [["Ce", "4e", 0, 0, 0.1204], ["Ni", "4d", 0, 0.5, 0.25], ["As", "4c", 0, 0.5, 0], ["As", "4e", 0, 0, 0.3154]], "relaxed_in": "r²SCAN", "starting_structure": "a calculated one, made by putting other elements into a structure from the Materials Project or the Crystallography Open Database and relaxing it with the learned potential PET-OMat"}, "values": {"band_gap_eV": 0.0, "sizes_of_the_largest_moments_within_atomic_spheres_μB": {"Ce": 0.99, "Ni": 0.25}}, "ground_state": {"method": "r²SCAN", "program": "dft", "energy_above_hull_meV_per_atom": 47, "band_gap_eV": 0.0, "magnetic_order": "antiferromagnetic"}, "notes_on_the_results": {"notes": ["The remaining notes are on the crystal's structure and ground state.", "In its magnetic order, a distortion shifts atoms by up to 0.01 Å, which is averaged out in the structure that is given."]}, "run_times": {"this_property": ["HSE06 single point with band energies, 2 runs (32 atoms, 18 k-points, bands at 15 k-points, spin-polarised): 57 to 90 min each on 32 vCPUs (Intel Xeon).", "PBEsol+U single point, 2 runs (32 atoms, 6 k-points, spin-polarised): 69 s to 2.9 min each on 4 vCPUs (Intel Xeon).", "PBEsol+U search for the lowest filling of the orbitals (32 atoms, 6 k-points, spin-polarised, light settings): 7.1 min on 16 vCPUs (Intel Xeon).", "Together these used 81 vCPU-hours."]}}